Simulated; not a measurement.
{"what": "Decomposition of Al(CH3CH(CH2)CH3)2(hfac) in the gas", "formula": "AlC13H19O2F6", "abbreviations": {"CH3CH(CH2)CH3": "isobutyl, bound by its CH2", "hfac": "hexafluoroacetylacetonate, C5HO2F6"}, "about": "The first step by which one uncharged molecule falls into two, in the gas, which competes with atomic layer deposition. Routes of several steps, chains of radicals, reactions between molecules and those on surfaces weren't searched, and any of them can be far faster. The molecule is a precursor, a co-reactant or a possible by-product of a cycle that deposits a conductor, and may never have been made. Formulas show which atoms are joined, and no multiple bonds.", "method": {"program": "The DFT code, in Gaussian basis sets, with all electrons and scalar relativity (X2C), but for the values that are marked as in plane waves.", "search": "The learned potential OrbMol-v2 searched each species' shapes, conformers and spins. It also ranked the breaking of every bond outside a ring, and the usual eliminations, in which an atom or group moves through a ring of up to six to another that then leaves. It sought the saddles of up to six with low products. DFT followed the loss of each ligand from a metal, and what the potential found likeliest of the rest. Retro-ene steps, those that break two bonds of a ring, and most within one alkyl group weren't searched.", "structures": "The lowest few forms of each low spin, and the saddles, were relaxed in PBE0-D3(BJ), which also gave the harmonic vibrations. That used x2c-TZVPPall on C and H, and the energies' basis on other atoms.", "energies": "Single points on those structures, each with a search for lower electronic states, in x2c-TZVPPall (quadruple zeta from K on) with added diffuse functions, and with no counterpoise correction. Open shells are unrestricted, and so is a singlet where that lowers it. Each species has the spin that is lowest in ωB97M-V, which is the main method, and a saddle has the molecule's. ωB97M(2) is a double hybrid, which can fail badly for a partly filled d shell.", "plane_waves": "Four functionals that are used on metals' surfaces are shown for comparison, and enter no rate. They are PAW single points on the same structures and spins, with 10 Å or more between periodic images, and cutoffs centred on 510 or 570 eV. RPBE has no dispersion, and optB88-vdW is close kin to rev-vdW-DF2, so their agreement shows little.", "thermal_terms": "An ideal gas of rigid rotors with unscaled harmonic vibrations, in one conformer. The entropy of modes under about 100 cm⁻¹ is damped by Grimme's formula. All the methods share these terms, and the spin–orbit shift.", "charges_and_bond_orders": "Intrinsic charges come from the DFT code's own form of intrinsic atomic orbitals, and bond orders are Wiberg–Mayer indices in similar orbitals.", "rates": "A channel with a saddle has transition-state theory's rate, with no tunnelling. One without is a rough ceiling, as no path was calculated: the equilibrium constant, times the rate at which its products would rejoin at every collision of hard spheres 5 Å across. That ceiling and kT/h cap every channel. A barrier to rejoining, a change of spin or the need to line up can make the real rate lower by powers of ten. Each is then slowed to 100 Pa of N2 by Lindemann and Hinshelwood's formula, with strong collisions and harmonic states. They're forward rates alone, and an error of 10 kJ/mol changes one 8-fold at 300 °C. The shared entropies' error can be tenfold too, and isn't in the spread."}, "check_against_measurements": "On 36 measured main-group bond enthalpies (nearly all to H, halogens or alkyls, and none of them to Ga or In), ωB97M-V is off by a mean of 10 kJ/mol (3.1%), and passes the marks that were set beforehand. A check on 9 measured activation energies (of β-hydride elimination from alkyls of B, Al and Ga, and of the decay of SiH4, Si2H6 and GeH4) missed its marks, as only 5 gave a saddle in PBE0. With ωB97M-V added for such saddles, 9 of the same cases give one, and ωB97M-V is off by a mean of 10 kJ/mol (6.3%), and most on Si2H6, whose saddle lies under its products. Its changes between like molecules are 83% off, and too few are clear for a verdict. Those had too few cases like this molecule's fastest channel to check it. Against 5 measured rates of silanes' and aluminium alkyls' eliminations at high pressure, the rates were off by a mean factor of 18.1 in ωB97M-V, 19.8 in PBE0-D3(BJ) and 86.0 in r²SCAN-D4. As free-energy barriers, in ωB97M-V, 8 differences between them of over 0.2 eV (0.68 on average) were 29% off, and 100% had the right sign. So ωB97M-V missed our pass mark (tenfold, with differences under 50% off and 85% right in sign). No transition metal's rate was checked, nor the slowing at low pressure.", "searched": {"starts_of_the_molecule": 60, "channels_ranked_by_the_learned_potential": 25, "saddles_sought": 6, "saddles_that_it_found": 4}, "doubts": ["Some of these results are doubtful; see the notes after them."], "channels": [{"reaction": "Al(CH3CH(CH2)CH3)2(hfac) → Al(CH3CH(CH2)CH3)(hfac) + CH3CH(CH2)CH3", "how": "a ligand leaves the metal", "products_less_the_molecule": {"enthalpy_at_298_K_kJ_per_mol": {"ωB97M-V": 238.3, "PBE0-D3(BJ)": 222.2, "r²SCAN-D4": 211.7, "ωB97M(2)": 245.0}, "agreement": "They agree on its sign, and span 33 kJ/mol, or 14% of ωB97M-V's.", "the_same_in_plane_waves": {"rev-vdW-DF2": 226.5, "r²SCAN+rVV10": 211.5, "optB88-vdW": 230.0, "RPBE": 181.8}, "PBE0-D3(BJ)_entropy_at_298_K_and_1_bar_J_per_mol_K": 209}, "ceiling_on_the_forward_rate_at_300_°C": {"log10_per_s_in_100_Pa_of_N2": {"ωB97M-V": -0.8, "PBE0-D3(BJ)": 0.7, "r²SCAN-D4": 1.6, "ωB97M(2)": -1.4}, "in_ωB97M-V": {"at_high_pressure": {"log10_per_s": -0.8, "Arrhenius_energy_kJ_per_mol": 240, "log10_of_the_prefactor_per_s": 21.1}, "log10_of_the_share_of_10_Pa_of_this_reactant_that_this_step_alone_would_split_at_equilibrium": -3.3}}}, {"reaction": "Al(CH3CH(CH2)CH3)2(hfac) → Al(CH3CH(CH2)CH3)(CH3CHCH2)(hfac) + CH3", "how": "a covalent bond breaks", "products_less_the_molecule": {"enthalpy_at_298_K_kJ_per_mol": {"ωB97M-V": 265.5, "PBE0-D3(BJ)": 259.9, "r²SCAN-D4": 236.7, "ωB97M(2)": 276.5}, "agreement": "They agree on its sign, and span 40 kJ/mol, or 15% of ωB97M-V's.", "the_same_in_plane_waves": {"rev-vdW-DF2": 258.4, "r²SCAN+rVV10": 237.7, "optB88-vdW": 251.9, "RPBE": 228.9}, "PBE0-D3(BJ)_entropy_at_298_K_and_1_bar_J_per_mol_K": 177}, "ceiling_on_the_forward_rate_at_300_°C": {"log10_per_s_in_100_Pa_of_N2": {"ωB97M-V": -4.8, "PBE0-D3(BJ)": -4.3, "r²SCAN-D4": -2.2, "ωB97M(2)": -5.8}, "in_ωB97M-V": {"at_high_pressure": {"log10_per_s": -4.8, "Arrhenius_energy_kJ_per_mol": 267, "log10_of_the_prefactor_per_s": 19.5}, "log10_of_the_share_of_10_Pa_of_this_reactant_that_this_step_alone_would_split_at_equilibrium": -5.4}}}, {"reaction": "Al(CH3CH(CH2)CH3)2(hfac) → AlH(CH3CH(CH2)CH3)(hfac) + CH3C(CH2)CH3", "how": "H moves from C to Al through a ring of 4 atoms, and the bond between that Al and C breaks", "products_less_the_molecule": {"enthalpy_at_298_K_kJ_per_mol": {"ωB97M-V": 109.5, "PBE0-D3(BJ)": 115.3, "r²SCAN-D4": 108.1, "ωB97M(2)": 108.6}, "agreement": "They agree on its sign, and span 7 kJ/mol, or 7% of ωB97M-V's.", "the_same_in_plane_waves": {"rev-vdW-DF2": 95.2, "r²SCAN+rVV10": 109.7, "optB88-vdW": 97.5, "RPBE": 57.2}, "PBE0-D3(BJ)_entropy_at_298_K_and_1_bar_J_per_mol_K": 186}, "saddle": {"notes": "It's the lowest of 40 tries with the learned potential, refined in PBE0-D3(BJ). Only the potential's own saddle, which lies close by, was followed downhill to both sides.", "over_the_molecule": {"enthalpy_at_298_K_kJ_per_mol": {"ωB97M-V": 187.6, "PBE0-D3(BJ)": 178.9, "r²SCAN-D4": 167.1, "ωB97M(2)": 190.8}, "agreement": "They agree on its sign, and span 24 kJ/mol, or 13% of ωB97M-V's.", "the_same_in_plane_waves": {"rev-vdW-DF2": 160.0, "r²SCAN+rVV10": 167.3, "optB88-vdW": 162.2, "RPBE": 166.4}, "PBE0-D3(BJ)_entropy_at_298_K_and_1_bar_J_per_mol_K": -8}, "in_PBE0-D3(BJ)": {"imaginary_wavenumber_cm⁻¹": 597, "breaking": [{"bond": "C–H", "length_Å": 1.625, "PBE0_order": 0.29}, {"bond": "Al–C", "length_Å": 2.163, "PBE0_order": 0.38}], "forming": [{"bond": "Al–H", "length_Å": 1.678, "PBE0_order": 0.46}], "atoms_Å": "Al 0.000 0.000 0.000; C -1.126 1.663 0.803; H -0.498 2.159 1.532; H -2.074 1.278 1.156; C -1.009 2.036 -0.549; H -0.115 0.958 -1.372; C -2.212 1.892 -1.439; H -2.857 2.760 -1.270; H -2.790 1.002 -1.192; H -1.938 1.862 -2.494; C -0.070 3.153 -0.907; H 0.850 3.098 -0.326; H -0.566 4.097 -0.661; H 0.180 3.153 -1.968; C 1.678 0.033 1.025; H 2.483 -0.243 0.336; H 1.880 1.063 1.338; C 1.731 -0.884 2.252; H 2.717 -0.770 2.722; C 1.586 -2.349 1.866; H 1.724 -3.003 2.730; H 0.588 -2.553 1.464; H 2.315 -2.634 1.104; C 0.686 -0.498 3.289; H 0.791 0.547 3.590; H -0.326 -0.627 2.892; H 0.769 -1.117 4.186; O -1.467 -1.094 0.374; C -1.970 -2.054 -0.281; C -1.413 -2.704 -1.360; H -1.931 -3.517 -1.839; C -0.139 -2.313 -1.788; O 0.539 -1.391 -1.301; C 0.524 -3.043 -2.965; F 0.651 -2.211 -3.998; F 1.735 -3.471 -2.621; F -0.189 -4.096 -3.368; C -3.339 -2.489 0.249; F -3.847 -3.510 -0.439; F -3.245 -2.853 1.525; F -4.199 -1.471 0.170"}}, "forward_rate_at_300_°C": {"log10_per_s_in_100_Pa_of_N2": {"ωB97M-V": -4.4, "PBE0-D3(BJ)": -3.6, "r²SCAN-D4": -2.5, "ωB97M(2)": -4.6}, "in_ωB97M-V": {"at_high_pressure": {"log10_per_s": -4.4, "Arrhenius_energy_kJ_per_mol": 193, "log10_of_the_prefactor_per_s": 13.3}, "log10_of_the_share_of_10_Pa_of_this_reactant_that_this_step_alone_would_split_at_equilibrium": 0.0}}}, {"reaction": "Al(CH3CH(CH2)CH3)2(hfac) → Al(CH3CH(CH2)CH3)(hfac)(CH3) + CH3CHCH2", "how": "C moves from C to Al through a ring of 4 atoms, and the bond between that Al and C breaks", "products_less_the_molecule": {"enthalpy_at_298_K_kJ_per_mol": {"ωB97M-V": 79.5, "PBE0-D3(BJ)": 87.7, "r²SCAN-D4": 77.5, "ωB97M(2)": 81.0}, "agreement": "They agree on its sign, and span 10 kJ/mol, or 13% of ωB97M-V's.", "the_same_in_plane_waves": {"rev-vdW-DF2": 72.8, "r²SCAN+rVV10": 80.5, "optB88-vdW": 73.1, "RPBE": 26.8}, "PBE0-D3(BJ)_entropy_at_298_K_and_1_bar_J_per_mol_K": 202}, "saddle": {"notes": "It's the lowest of 40 tries with the learned potential, refined in PBE0-D3(BJ). Only the potential's own saddle, which lies close by, was followed downhill to both sides.", "over_the_molecule": {"enthalpy_at_298_K_kJ_per_mol": {"ωB97M-V": 226.4, "PBE0-D3(BJ)": 221.1, "r²SCAN-D4": 202.8, "ωB97M(2)": 232.1}, "agreement": "They agree on its sign, and span 29 kJ/mol, or 13% of ωB97M-V's.", "the_same_in_plane_waves": {"rev-vdW-DF2": 199.5, "r²SCAN+rVV10": 203.5, "optB88-vdW": 199.7, "RPBE": 202.0}, "PBE0-D3(BJ)_entropy_at_298_K_and_1_bar_J_per_mol_K": 0}, "in_PBE0-D3(BJ)": {"imaginary_wavenumber_cm⁻¹": 387, "breaking": [{"bond": "C–C", "length_Å": 2.252, "PBE0_order": 0.34}, {"bond": "Al–C", "length_Å": 2.065, "PBE0_order": 0.42}], "forming": [{"bond": "Al–C", "length_Å": 2.167, "PBE0_order": 0.39}], "atoms_Å": "Al 0.000 0.000 0.000; C -0.652 1.857 -0.048; H -0.007 2.451 0.614; H -1.621 1.833 0.472; C -0.807 2.596 -1.376; H -1.426 1.989 -2.045; C -1.511 3.934 -1.183; H -0.924 4.584 -0.526; H -2.493 3.802 -0.723; H -1.650 4.457 -2.133; C 0.538 2.802 -2.056; H 1.019 1.850 -2.284; H 1.209 3.376 -1.409; H 0.431 3.354 -2.993; C 1.973 -0.467 -0.392; H 1.999 -1.343 -1.032; H 2.426 0.430 -0.799; C 2.028 -0.682 0.999; H 2.490 0.077 1.617; C 2.098 -2.078 1.522; H 1.939 -2.142 2.596; H 1.385 -2.733 1.021; H 3.101 -2.455 1.300; C 0.237 0.047 2.154; H -0.859 0.141 2.143; H 0.454 -0.733 2.877; H 0.644 0.998 2.496; O -1.021 -1.544 0.315; C -1.364 -2.498 -0.442; C -1.269 -2.546 -1.816; H -1.594 -3.416 -2.360; C -0.799 -1.409 -2.485; O -0.415 -0.359 -1.946; C -0.724 -1.408 -4.020; F -1.373 -0.360 -4.516; F 0.551 -1.332 -4.405; F -1.249 -2.513 -4.552; C -1.946 -3.692 0.321; F -2.337 -4.671 -0.493; F -1.026 -4.190 1.151; F -2.995 -3.311 1.046"}}, "forward_rate_at_300_°C": {"log10_per_s_in_100_Pa_of_N2": {"ωB97M-V": -7.5, "PBE0-D3(BJ)": -7.0, "r²SCAN-D4": -5.3, "ωB97M(2)": -8.0}, "in_ωB97M-V": {"at_high_pressure": {"log10_per_s": -7.5, "Arrhenius_energy_kJ_per_mol": 233, "log10_of_the_prefactor_per_s": 13.7}, "log10_of_the_share_of_10_Pa_of_this_reactant_that_this_step_alone_would_split_at_equilibrium": 0.0}}}, {"reaction": "Al(CH3CH(CH2)CH3)2(hfac) → Al(CH3CH(CH2)CH3)2 + hfac", "how": "a ligand leaves the metal", "products_less_the_molecule": {"enthalpy_at_298_K_kJ_per_mol": {"ωB97M-V": 593.2, "PBE0-D3(BJ)": 565.8, "r²SCAN-D4": 571.5, "ωB97M(2)": 587.1}, "agreement": "They agree on its sign, and span 27 kJ/mol, or 5% of ωB97M-V's.", "the_same_in_plane_waves": {"rev-vdW-DF2": 560.9, "r²SCAN+rVV10": 575.9, "optB88-vdW": 567.7, "RPBE": 491.7}, "PBE0-D3(BJ)_entropy_at_298_K_and_1_bar_J_per_mol_K": 231}, "ceiling_on_the_forward_rate_at_300_°C": {"log10_per_s_in_100_Pa_of_N2": {"ωB97M-V": -32.2, "PBE0-D3(BJ)": -29.7, "r²SCAN-D4": -30.2, "ωB97M(2)": -31.6}, "in_ωB97M-V": {"at_high_pressure": {"log10_per_s": -32.2, "Arrhenius_energy_kJ_per_mol": 593, "log10_of_the_prefactor_per_s": 21.9}, "log10_of_the_share_of_10_Pa_of_this_reactant_that_this_step_alone_would_split_at_equilibrium": -18.9}}}, {"reaction": "Al(CH3CH(CH2)CH3)2(hfac) → Al(CF2C(O)CHC(CF3)O)(CH3CH(CH2)CH3) + CH3CH(CH2F)CH3", "how": "an elimination", "products_less_the_molecule": {"enthalpy_at_298_K_kJ_per_mol": {"ωB97M-V": 112.1, "PBE0-D3(BJ)": 108.9, "r²SCAN-D4": 117.7, "ωB97M(2)": 112.6}, "agreement": "They agree on its sign, and span 9 kJ/mol, or 8% of ωB97M-V's.", "the_same_in_plane_waves": {"rev-vdW-DF2": 95.2, "r²SCAN+rVV10": 117.9, "optB88-vdW": 100.7, "RPBE": 58.5}, "PBE0-D3(BJ)_entropy_at_298_K_and_1_bar_J_per_mol_K": 199}, "saddle": "In 24 tries the learned potential found no saddle that joins these, which doesn't show that there is none. It has no rate."}], "these_channels_together": {"conditions": "10 Pa of the vapour in 100 Pa of N2. In ωB97M-V at 300 °C the fastest is Al(CH3CH(CH2)CH3)2(hfac) → Al(CH3CH(CH2)CH3)(hfac) + CH3CH(CH2)CH3, which has only a ceiling. It's for single molecules, with no oligomer counted.", "fastest_of_them_at_300_°C": "the same in every method", "log10_of_the_ceiling_on_the_forward_rate_per_s": {"100 °C": {"ωB97M-V": -12.5, "PBE0-D3(BJ)": -10.3, "r²SCAN-D4": -8.8, "ωB97M(2)": -13.4}, "200 °C": {"ωB97M-V": -5.4, "PBE0-D3(BJ)": -3.7, "r²SCAN-D4": -2.5, "ωB97M(2)": -6.2}, "300 °C": {"ωB97M-V": -0.8, "PBE0-D3(BJ)": 0.7, "r²SCAN-D4": 1.6, "ωB97M(2)": -1.4}, "400 °C": {"ωB97M-V": 2.4, "PBE0-D3(BJ)": 3.7, "r²SCAN-D4": 4.5, "ωB97M(2)": 1.9}}, "spread_across_methods_in_powers_of_ten": {"100 °C": 4.6, "200 °C": 3.7, "300 °C": 3.0, "400 °C": 2.6}, "°C_at_which_the_ceiling_on_the_forward_rate_reaches_0.01_per_s": {"ωB97M-V": 270, "PBE0-D3(BJ)": 235, "r²SCAN-D4": 210, "ωB97M(2)": 285}, "°C_at_which_Al(CH3CH(CH2)CH3)2(hfac) → Al(CH3CH(CH2)CH3)(hfac) + CH3CH(CH2)CH3_alone_would_split_1%_of_10_Pa_of_its_reactant_at_equilibrium": {"ωB97M-V": 375, "PBE0-D3(BJ)": 330, "r²SCAN-D4": 305, "ωB97M(2)": 390}}, "species": [{"species": "Al(CH3CH(CH2)CH3)2(hfac)", "spin_in_ωB97M-V": "singlet", "in_PBE0-D3(BJ)": {"ligands": [{"ligand": "CH3CH(CH2)CH3", "count": 2, "distances_Å": {"Al–C": [1.957]}, "summed_bond_order": 0.8, "intrinsic_charge_e": -0.38}, {"ligand": "hfac", "count": 1, "distances_Å": {"Al–O": [1.875, 1.882]}, "summed_bond_order": 0.91, "intrinsic_charge_e": -0.42}], "centre's_charge_e": {"intrinsic": 1.16, "Bader": 2.4}, "dipole_moment_D": 0.93, "highest_filled_level_eV": -6.91, "orbital_gap_eV": 3.49, "zero_point_energy_kJ_per_mol": 817.3, "entropy_at_298_K_J_per_mol_K": 696, "atoms_Å": "Al 0.000 0.000 0.000; C -0.501 1.832 -0.475; H 0.395 2.452 -0.344; H -1.206 2.202 0.284; C -1.092 2.095 -1.863; H -0.388 1.720 -2.617; C -2.412 1.362 -2.062; H -3.136 1.658 -1.297; H -2.294 0.278 -1.999; H -2.848 1.585 -3.038; C -1.282 3.586 -2.114; H -0.339 4.126 -2.005; H -1.989 4.006 -1.392; H -1.670 3.781 -3.117; C 1.320 -0.361 1.404; H 2.028 0.478 1.418; H 0.751 -0.257 2.341; C 2.102 -1.677 1.441; H 2.662 -1.719 2.384; C 3.119 -1.752 0.312; H 3.707 -2.671 0.367; H 2.627 -1.732 -0.665; H 3.811 -0.908 0.349; C 1.181 -2.889 1.418; H 0.421 -2.831 2.200; H 0.665 -2.973 0.456; H 1.741 -3.816 1.560; O -1.536 -1.012 0.394; C -2.014 -1.967 -0.263; C -1.524 -2.478 -1.461; H -2.025 -3.300 -1.942; C -0.392 -1.918 -2.037; O 0.291 -0.966 -1.581; C 0.136 -2.471 -3.367; F 0.134 -1.510 -4.287; F 1.384 -2.905 -3.212; F -0.604 -3.482 -3.819; C -3.267 -2.588 0.370; F -3.744 -3.601 -0.352; F -2.980 -3.043 1.586; F -4.222 -1.668 0.478"}}, {"species": "Al(CH3CH(CH2)CH3)(hfac)", "spin_in_ωB97M-V": "doublet", "in_PBE0-D3(BJ)": {"ligands": [{"ligand": "CH3CH(CH2)CH3", "count": 1, "distances_Å": {"Al–C": [1.931]}, "summed_bond_order": 0.87, "intrinsic_charge_e": -0.26}, {"ligand": "hfac", "count": 1, "distances_Å": {"Al–O": [1.722, 1.722]}, "summed_bond_order": 1.37, "intrinsic_charge_e": -1.12}], "centre's_charge_e": {"intrinsic": 1.38, "Bader": 2.41}, "atoms_Å": "Al 0.000 0.000 0.000; C 1.708 -0.153 0.887; H 1.886 -1.219 1.066; H 1.707 0.335 1.865; C 2.801 0.431 -0.020; H 3.777 0.133 0.381; C 2.744 1.951 -0.047; H 3.534 2.363 -0.678; H 1.788 2.305 -0.445; H 2.860 2.369 0.955; C 2.679 -0.139 -1.425; H 1.734 0.179 -1.898; H 3.474 0.217 -2.083; H 2.699 -1.231 -1.426; O -1.006 -1.291 -0.535; C -2.158 -1.049 -1.182; C -2.649 0.213 -1.459; H -3.589 0.289 -1.985; C -2.007 1.383 -1.103; O -0.834 1.438 -0.450; C -2.561 2.736 -1.413; F -2.770 3.453 -0.297; F -3.724 2.662 -2.067; F -1.716 3.453 -2.172; C -2.872 -2.299 -1.587; F -4.015 -2.036 -2.226; F -3.169 -3.065 -0.525; F -2.118 -3.054 -2.402"}}, {"species": "CH3CH(CH2)CH3", "spin_in_ωB97M-V": "doublet", "in_PBE0-D3(BJ)": {"bond_lengths_Å": {"C–H": [1.08, 1.09, 1.1], "C–C": [1.48, 1.52]}, "atoms_Å": "C 0.000 0.000 0.000; H -0.539 0.512 0.787; H -0.554 -0.681 -0.634; C 1.479 0.079 -0.081; H 1.898 -0.704 0.575; C 1.981 -0.205 -1.493; H 1.623 0.559 -2.188; H 3.072 -0.210 -1.528; H 1.628 -1.175 -1.850; C 1.999 1.418 0.432; H 3.091 1.441 0.431; H 1.659 1.609 1.452; H 1.643 2.235 -0.199"}}, {"species": "Al(CH3CH(CH2)CH3)2", "spin_in_ωB97M-V": "doublet", "in_PBE0-D3(BJ)": {"ligands": [{"ligand": "CH3CH(CH2)CH3", "count": 2, "distances_Å": {"Al–C": [1.987]}, "summed_bond_order": 0.85, "intrinsic_charge_e": -0.34}], "centre's_charge_e": {"intrinsic": 0.68, "Bader": 1.47}, "atoms_Å": "Al 0.000 0.000 0.000; C -1.522 0.877 0.929; H -2.450 0.508 0.472; H -1.537 0.475 1.952; C -1.544 2.407 0.959; H -0.649 2.756 1.487; C -2.757 2.932 1.717; H -2.780 2.548 2.739; H -3.681 2.617 1.224; H -2.758 4.024 1.765; C -1.507 2.980 -0.450; H -2.370 2.636 -1.027; H -1.528 4.072 -0.442; H -0.604 2.674 -0.987; C 1.762 0.878 -0.270; H 1.786 1.211 -1.318; H 2.534 0.098 -0.211; C 2.132 2.033 0.662; H 1.390 2.830 0.537; C 2.097 1.590 2.118; H 2.362 2.405 2.794; H 2.807 0.774 2.287; H 1.104 1.233 2.408; C 3.496 2.616 0.315; H 3.748 3.461 0.961; H 4.276 1.858 0.433; H 3.524 2.961 -0.721"}}, {"species": "hfac", "spin_in_ωB97M-V": "doublet", "in_PBE0-D3(BJ)": {"bond_lengths_Å": {"C–O": [1.21], "C–C": [1.45, 1.55], "C–H": [1.08], "C–F": [1.32, 1.33, 1.34]}, "atoms_Å": "O 0.000 0.000 0.000; C 0.477 -0.516 -0.986; C -0.218 -1.626 -1.615; H -1.144 -1.882 -1.111; C 0.162 -2.397 -2.779; O 1.160 -2.242 -3.441; C -0.850 -3.508 -3.155; F -0.460 -4.177 -4.219; F -0.988 -4.362 -2.133; F -2.050 -2.968 -3.398; C 1.816 0.031 -1.541; F 2.754 -0.915 -1.517; F 2.228 1.045 -0.800; F 1.662 0.462 -2.792"}}, {"species": "Al(CH3CH(CH2)CH3)(CH3CHCH2)(hfac)", "spin_in_ωB97M-V": "doublet", "in_PBE0-D3(BJ)": {"ligands": [{"ligand": "CH3CH(CH2)CH3", "count": 1, "distances_Å": {"Al–C": [1.943]}, "summed_bond_order": 0.83, "intrinsic_charge_e": -0.32}, {"ligand": "CH3CHCH2", "count": 1, "distances_Å": {"Al–C": [2.387]}, "summed_bond_order": 0.2, "intrinsic_charge_e": 0.19}, {"ligand": "hfac", "count": 1, "distances_Å": {"Al–O": [1.748, 1.749]}, "summed_bond_order": 1.25, "intrinsic_charge_e": -1.17}], "centre's_charge_e": {"intrinsic": 1.31, "Bader": 2.42}, "atoms_Å": "Al 0.000 0.000 0.000; C -0.703 1.113 1.429; H -0.289 0.726 2.368; H -0.317 2.137 1.344; C -2.233 1.151 1.511; H -2.593 0.126 1.657; C -2.847 1.669 0.218; H -2.485 2.678 -0.005; H -2.606 1.021 -0.631; H -3.935 1.718 0.285; C -2.701 1.983 2.696; H -2.376 3.022 2.587; H -2.288 1.604 3.633; H -3.791 1.981 2.782; C 0.513 1.713 -1.581; H 1.499 1.760 -1.129; H -0.181 2.516 -1.360; C 0.228 0.790 -2.515; H 0.975 0.029 -2.733; C -1.030 0.722 -3.294; H -1.727 1.512 -3.016; H -1.510 -0.250 -3.162; H -0.797 0.816 -4.358; O -0.986 -1.267 -0.694; C -0.430 -2.345 -1.252; C 0.927 -2.616 -1.267; H 1.264 -3.511 -1.766; C 1.875 -1.807 -0.664; O 1.606 -0.689 0.011; C 3.338 -2.111 -0.734; F 4.010 -1.129 -1.369; F 3.887 -2.213 0.485; F 3.590 -3.249 -1.387; C -1.431 -3.259 -1.883; F -2.343 -3.691 -1.000; F -2.125 -2.633 -2.859; F -0.861 -4.333 -2.434"}}, {"species": "CH3", "spin_in_ωB97M-V": "doublet", "in_PBE0-D3(BJ)": {"bond_lengths_Å": {"C–H": [1.08]}, "atoms_Å": "C 0.000 0.000 0.000; H 0.208 0.568 0.894; H -0.318 -1.029 0.076; H 0.110 0.460 -0.970"}}, {"species": "AlH(CH3CH(CH2)CH3)(hfac)", "spin_in_ωB97M-V": "singlet", "in_PBE0-D3(BJ)": {"ligands": [{"ligand": "CH3CH(CH2)CH3", "count": 1, "distances_Å": {"Al–C": [1.953]}, "summed_bond_order": 0.81, "intrinsic_charge_e": -0.38}, {"ligand": "H", "count": 1, "distances_Å": {"Al–H": [1.581]}, "summed_bond_order": 0.89, "intrinsic_charge_e": -0.25}, {"ligand": "hfac", "count": 1, "distances_Å": {"Al–O": [1.87, 1.871]}, "summed_bond_order": 0.91, "intrinsic_charge_e": -0.43}], "centre's_charge_e": {"intrinsic": 1.06, "Bader": 2.39}, "atoms_Å": "Al 0.000 0.000 0.000; C -1.938 -0.069 -0.228; H -2.150 0.184 -1.275; H -2.378 0.756 0.351; C -2.666 -1.369 0.133; H -2.229 -2.185 -0.456; C -4.146 -1.291 -0.218; H -4.288 -1.067 -1.277; H -4.663 -2.229 0.003; H -4.632 -0.497 0.356; C -2.495 -1.720 1.604; H -3.050 -2.624 1.864; H -2.862 -0.909 2.240; H -1.449 -1.896 1.868; H 0.954 0.956 -0.823; O 0.472 0.188 1.801; C 1.056 -0.652 2.528; C 1.483 -1.920 2.152; H 1.973 -2.559 2.867; C 1.264 -2.366 0.855; O 0.709 -1.729 -0.075; C 1.709 -3.779 0.452; F 0.650 -4.493 0.079; F 2.311 -4.418 1.454; F 2.557 -3.714 -0.570; C 1.278 -0.174 3.970; F 1.985 0.952 3.973; F 1.928 -1.077 4.702; F 0.104 0.063 4.549"}}, {"species": "CH3C(CH2)CH3", "spin_in_ωB97M-V": "singlet", "in_PBE0-D3(BJ)": {"bond_lengths_Å": {"C–H": [1.08, 1.09], "C–C": [1.33, 1.5]}, "atoms_Å": "C 0.000 0.000 0.000; H -0.482 0.463 -0.853; H 0.556 0.648 0.667; C -0.087 -1.308 0.218; C 0.572 -1.965 1.389; H 1.279 -2.731 1.056; H -0.168 -2.475 2.014; H 1.108 -1.246 2.008; C -0.849 -2.218 -0.691; H -1.301 -1.676 -1.521; H -1.642 -2.738 -0.144; H -0.194 -2.993 -1.101"}}, {"species": "Al(CH3CH(CH2)CH3)(hfac)(CH3)", "spin_in_ωB97M-V": "singlet", "in_PBE0-D3(BJ)": {"ligands": [{"ligand": "CH3CH(CH2)CH3", "count": 1, "distances_Å": {"Al–C": [1.956]}, "summed_bond_order": 0.79, "intrinsic_charge_e": -0.38}, {"ligand": "CH3", "count": 1, "distances_Å": {"Al–C": [1.946]}, "summed_bond_order": 0.81, "intrinsic_charge_e": -0.4}, {"ligand": "hfac", "count": 1, "distances_Å": {"Al–O": [1.876, 1.878]}, "summed_bond_order": 0.9, "intrinsic_charge_e": -0.43}], "centre's_charge_e": {"intrinsic": 1.21, "Bader": 2.41}, "atoms_Å": "Al 0.000 0.000 0.000; C 0.418 -1.200 1.487; H 1.066 -0.645 2.178; H -0.508 -1.373 2.056; C 1.061 -2.555 1.175; H 1.986 -2.378 0.612; C 0.157 -3.423 0.311; H 0.603 -4.403 0.127; H -0.808 -3.582 0.802; H -0.042 -2.969 -0.663; C 1.436 -3.300 2.450; H 2.108 -2.704 3.071; H 0.541 -3.513 3.043; H 1.929 -4.251 2.233; C -0.104 1.938 0.149; H -0.372 2.415 -0.798; H 0.851 2.367 0.468; H -0.851 2.245 0.887; O 1.094 -0.433 -1.462; C 0.738 -0.908 -2.568; C -0.557 -1.226 -2.959; H -0.741 -1.629 -3.940; C -1.612 -1.037 -2.073; O -1.539 -0.582 -0.906; C -3.037 -1.416 -2.501; F -3.834 -0.355 -2.415; F -3.509 -2.365 -1.697; F -3.081 -1.870 -3.752; C 1.903 -1.150 -3.538; F 1.489 -1.628 -4.710; F 2.753 -2.026 -3.009; F 2.554 -0.012 -3.760"}}, {"species": "CH3CHCH2", "spin_in_ωB97M-V": "singlet", "in_PBE0-D3(BJ)": {"bond_lengths_Å": {"C–H": [1.08, 1.09], "C–C": [1.32, 1.49]}, "atoms_Å": "C 0.000 0.000 0.000; H 0.525 0.502 0.806; H -0.525 0.626 -0.711; C 0.003 -1.321 -0.107; H -0.538 -1.779 -0.932; C 0.697 -2.253 0.824; H 1.432 -2.864 0.292; H 1.212 -1.713 1.619; H -0.012 -2.948 1.284"}}, {"species": "Al(CF2C(O)CHC(CF3)O)(CH3CH(CH2)CH3)", "spin_in_ωB97M-V": "singlet", "in_PBE0-D3(BJ)": {"ligands": [{"ligand": "CH3CH(CH2)CH3", "count": 1, "distances_Å": {"Al–C": [1.933]}, "summed_bond_order": 0.87, "intrinsic_charge_e": -0.27}, {"ligand": "CF2C(O)CHC(CF3)O", "count": 1, "distances_Å": {"Al–O": [1.707, 1.724]}, "summed_bond_order": 1.41, "intrinsic_charge_e": -1.1}], "centre's_charge_e": {"intrinsic": 1.38, "Bader": 2.41}, "atoms_Å": "Al 0.000 0.000 0.000; C 1.104 -1.248 0.981; H 0.530 -2.130 1.279; H 1.399 -0.744 1.908; C 2.342 -1.652 0.169; H 3.022 -2.197 0.834; C 3.074 -0.418 -0.335; H 3.991 -0.677 -0.867; H 3.336 0.260 0.481; H 2.451 0.140 -1.052; C 1.974 -2.573 -0.984; H 1.470 -3.473 -0.627; H 2.863 -2.883 -1.538; H 1.303 -2.075 -1.691; O -0.573 1.510 0.554; C -1.330 2.336 -0.214; C -1.689 1.962 -1.567; H -2.288 2.657 -2.136; C -1.326 0.814 -2.154; O -0.587 -0.173 -1.611; C -1.730 0.485 -3.566; F -2.460 1.452 -4.126; F -0.653 0.291 -4.341; F -2.450 -0.644 -3.612; C -1.732 3.498 0.308; F -2.468 4.384 -0.333; F -1.445 3.905 1.522"}}, {"species": "CH3CH(CH2F)CH3", "spin_in_ωB97M-V": "singlet", "in_PBE0-D3(BJ)": {"bond_lengths_Å": {"C–H": [1.09, 1.1], "C–C": [1.51, 1.52], "C–F": [1.39]}, "atoms_Å": "C 0.000 0.000 0.000; H 0.701 0.786 -0.294; H -0.120 -0.678 -0.848; H -0.964 0.474 0.189; C 0.493 -0.729 1.241; H -0.223 -1.520 1.492; C 0.620 0.210 2.430; H -0.345 0.655 2.679; H 0.991 -0.315 3.311; H 1.315 1.024 2.204; C 1.810 -1.403 0.932; H 1.717 -2.078 0.076; H 2.586 -0.660 0.715; F 2.248 -2.157 2.009"}}], "relaxed_again_in_plane_waves": {"method": "From the same search, relaxed in rev-vdW-DF2 with the spin held, and with vibrations by finite differences. Its entropy is harmonic, at 1 bar, with softer modes raised to 50 cm⁻¹.", "species": [{"species": "Al(CH3CH(CH2)CH3)2(hfac)", "in_rev-vdW-DF2": {"spin": "singlet", "entropy_at_298_K_J_per_mol_K": 731, "wavenumbers_cm⁻¹_(imaginary_as_negative)": "16 16 24 27 36 42 54 60 92 106 108 122 135 142 156 216 220 231 238 244 254 262 265 272 281 308 339 344 350 368 372 387 408 487 489 490 506 511 573 579 610 618 646 650 674 714 718 754 792 792 806 813 896 897 928 939 940 940 951 995 1007 1016 1058 1086 1100 1103 1120 1131 1146 1151 1162 1173 1180 1187 1193 1211 1302 1306 1310 1312 1323 1347 1348 1365 1366 1390 1394 1431 1434 1440 1442 1450 1452 1453 1455 1467 1534 1613 2872 2877 2887 2890 2921 2923 2924 2927 2931 2932 2983 2986 2993 2995 2999 2999 3000 3002 3168"}}]}, "notes_on_the_results": {"doubts": ["The total lacks Al(CH3CH(CH2)CH3)2(hfac) → Al(CF2C(O)CHC(CF3)O)(CH3CH(CH2)CH3) + CH3CH(CH2F)CH3, which has no rate but may be faster."]}, "run_times": ["search over shapes, conformers and spins, with the learned potential OrbMol-v2, 7 runs (27 to 41 atoms): 103 to 562 s each on 16 vCPUs (AMD EPYC, Intel Xeon).", "rev-vdW-DF2 relaxations and vibrations in plane waves, in the DFT code (41 atoms): 3,482 s on 16 vCPUs (AMD EPYC).", "single points in four functionals in plane waves, in the DFT code, 10 runs (27 to 41 atoms): 120 to 423 s each on 16 vCPUs (AMD EPYC).", "PBE0-D3(BJ) relaxations and vibrations, in the DFT code, 6 runs (27 to 41 atoms): 407 to 1,623 s each on 16 vCPUs (AMD EPYC).", "single points in four functionals, with PBE0's charges and bond orders, in the DFT code, 8 runs (27 to 41 atoms): 145 to 515 s each on 16 vCPUs (AMD EPYC).", "survey of the ways to fall apart, with the learned potential OrbMol-v2 (41 atoms): 226 s on 16 vCPUs (AMD EPYC).", "search over shapes, conformers and spins, with the learned potential OrbMol-v2, 6 runs (4 to 14 atoms): 16 to 32 s each on 4 vCPUs (AMD EPYC, Intel Xeon).", "PBE0-D3(BJ) relaxations and vibrations, in the DFT code, 5 runs (4 to 14 atoms): 8 to 70 s each on 4 vCPUs (AMD EPYC).", "single points in four functionals, with PBE0's charges and bond orders, in the DFT code, 5 runs (4 to 14 atoms): 8 to 88 s each on 4 vCPUs (AMD EPYC).", "single points in four functionals in plane waves, in the DFT code, 6 runs (4 to 14 atoms): 65 to 158 s each on 8 vCPUs (AMD EPYC).", "PBE0-D3(BJ) relaxations and vibrations, in the DFT code, 2 runs (14 to 27 atoms): 176 to 463 s each on 8 vCPUs (AMD EPYC).", "single points in four functionals, with PBE0's charges and bond orders, in the DFT code, 2 runs (14 to 27 atoms): 72 to 200 s each on 8 vCPUs (AMD EPYC).", "single points in four functionals in plane waves, in the DFT code, in which at least one calculation stopped for want of memory (27 atoms): 96 s on 8 vCPUs (AMD EPYC).", "search for a saddle point, with the learned potential OrbMol-v2, 6 runs (41 atoms): 769 to 3,990 s each on 16 vCPUs (AMD EPYC, Intel Xeon).", "PBE0-D3(BJ) saddle search and vibrations, in the DFT code, 2 runs (41 atoms): 650 to 959 s each on 16 vCPUs (AMD EPYC)."]}